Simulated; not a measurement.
{"film": "amorphous In–Ga oxide (In:Ga = 3:1)", "atoms_in_a_cell": {"In": 54, "Ga": 18, "O": 108}, "method": "Plane-wave PAW calculations in our DFT code, on periodic amorphous cells of about 72 metal atoms, which a learned potential quenched and r²SCAN relaxed. The other methods are single points there, and the nuclei are at rest. DD-PBE0 has 1/ε∞ of exact exchange, and HISS is a double range-separated hybrid. DD-RSH-CAM has Thomas and Fermi's range here, counting the d shells, which isn't fitted to ε(q) as the published method's is. In the gaps that share is 0.255 and that range 1.28 Å⁻¹, while for ε∞ DD-PBE0's share is 1.11 over r²SCAN's ε∞ of the cell. The structures are from the one k-point (¼, ¼, ¼), and the levels and masses from a 2×2×2 mesh that includes Γ. Permittivities are by perturbation theory, with the field on a shifted 2×2×2 mesh. The middle of the smooth cutoff is at 540 eV, or 510 in the hybrids and 570 in TASK, and the ageing's trials were at 330.", "film's_making": "The film is modelled by 8 cubic, periodic and stoichiometric cells of 180 atoms, with no surface and no hydrogen of their own. A learned potential cooled each from a melt, at 10 K/ps from 1,900 to 700 K, at no pressure. r²SCAN relaxed the cells to zero pressure, though a cube keeps a shear stress of about 1 GPa, and aged them: it put a vacancy (neutral, and +2) or a proton at each O, or a hydride beside each metal atom, relaxed, undid that and relaxed again, and kept any form that was over 0.04 eV lower with no O–O or metal–metal bond. A wider search can still find lower ones. A sputtered or ALD film isn't made so, and its structure may differ.", "definitions": "The gap is from the highest filled level to the lowest empty one. The former is a localised tail state, so it isn't a Tauc gap. An edge's zero is the electrostatic potential within 0.5 Å of the O nuclei, less the free atom's, as a mean. It depends on the PAW datasets, so only changes between films in one method mean anything. Those aren't band offsets, since the zero moves with O's neighbours, as a core level does. The mass is the mean of three at the conduction band's minimum, with no carriers. The ions' part is harmonic and at fixed strain, and one soft mode can raise it greatly, so a film's is its cells' median. A metal atom is bonded to each O within 2.65 Å for In, 2.4 for Ga and 2.5 for Zn. The number of atoms that a state is spread over is the inverse of the sum of their shares' squares. Bragg strength is the mean of the three largest |⟨exp(ik·r)⟩|², and crystal-like atoms are counted by Steinhardt's q₆, each for the more ordered of the cations and the anions. A cell that passed 0.35 or 25% was dropped.", "known_errors": "In one cell of InGaZnO₄, Γ alone gave gaps within 0.05 eV (1.1%) of this mesh's in r²SCAN, TASK, HSE06, PBE0, DD-RSH-CAM and G₀W₀, and finer meshes raised r²SCAN's ε∞ by 0.4%. G₀W₀'s gap there, at Γ, was 21% wider from HSE06 than from r²SCAN. Before any ageing, eight cells of InGaZnO₄ that were three times as large had mean gaps at Γ 11 ± 4% narrower in r²SCAN and 7 ± 2% in HSE06 than eight of this size (with standard errors). So the gap isn't converged in size, probably since a larger cell holds a deeper tail state. In r²SCAN those cells were 1.3 ± 0.8% denser, and their mean bonds 0.1 to 0.2% longer. For ten cells drawn at random across the films, r²SCAN in VASP (at 600 eV, with its own PAW datasets) gave gaps at Γ 1.2 to 2.7% narrower than our DFT code's, and pressures of 0.8 to 1.1 GPa, which our DFT code's stiffnesses turn into 0.8 to 1.2% more volume. With harder datasets, at 750 eV and Γ alone, one of them had −0.6 GPa.", "lab_check": "Against measured films, r²SCAN's densities of InGaZnO₄, In₂O₃ and Ga₂O₃ were 2.3% off and the peaks of six bond lengths 0.9% (root mean squares), within our bars of 5 and 2%. Ten measured gaps, of eight compositions from In:Ga:Zn 1:0:1 to Ga₂O₃, were compared with the nearest of ours. On average HSE06's were 21% too narrow, which misses our bar of 15%, r²SCAN's 56%, TASK's 25% and those of G₀W₀ on r²SCAN 6%, while HISS's were 8% too wide, DD-PBE0's 9% and DD-RSH-CAM's 34%. A measured gap is an extrapolated onset, which leaves out the tail states that set these. HSE06's changes with composition were off by 18% of the measured changes (0.14 eV), within our bar of 50%. With no bar set, for InGaZnO₄ and Ga₂O₃ the root of DD-PBE0's ε∞ was 3 to 5% under the refractive index at 620 to 980 nm, and that ε∞ with the ions' part was 1 and 10% over the static permittivity. The masses and edges weren't checked.", "cell": 5, "structure_in_r²SCAN": {"cube's_side_Å": 13.2113, "positions_Å": ["In 12.451 11.383 9.595", "In 2.557 5.830 4.822", "In 3.342 11.315 3.710", "In 6.891 6.137 5.496", "In 9.591 9.836 8.561", "In 0.055 13.192 12.333", "In 5.431 0.612 3.454", "In 1.083 8.940 4.129", "In 8.523 9.984 0.639", "In 10.716 4.594 2.291", "In 5.443 11.143 0.773", "In 1.558 7.851 7.501", "In 4.406 2.691 9.326", "In 10.986 6.936 13.206", "In 11.222 10.057 12.225", "In 10.298 12.034 6.455", "In 11.211 8.985 2.589", "In 6.274 7.621 0.199", "In 2.327 1.288 4.331", "In 13.204 12.077 4.173", "In 2.466 10.903 11.729", "In 11.904 6.957 5.021", "In 7.650 4.467 8.113", "In 7.802 0.459 0.737", "In 7.290 3.366 2.994", "In 4.601 5.678 7.991", "In 2.061 5.494 10.088", "In 12.789 2.790 10.004", "In 10.599 1.111 4.020", "In 5.116 2.682 0.077", "In 10.870 12.403 1.352", "In 13.000 3.598 4.591", "In 7.699 1.198 5.740", "In 0.715 7.785 12.583", "In 6.180 8.902 3.359", "In 2.767 0.354 1.250", "In 7.649 2.006 10.905", "In 12.725 1.222 7.051", "In 4.170 8.650 5.831", "In 7.236 12.611 8.831", "In 6.361 10.293 10.860", "In 1.396 10.966 7.314", "In 3.306 8.270 1.346", "In 2.160 2.703 12.194", "In 4.863 0.093 11.099", "In 9.662 12.572 11.051", "In 5.648 5.173 11.082", "In 0.721 10.536 1.230", "In 10.224 4.603 10.322", "In 6.673 11.136 5.926", "In 9.729 3.941 5.425", "In 8.751 7.471 10.789", "In 4.273 0.128 7.125", "In 12.554 8.078 9.760", "Ga 1.573 0.433 9.515", "Ga 1.973 3.276 7.112", "Ga 8.324 4.774 13.037", "Ga 4.855 3.255 5.808", "Ga 5.092 5.342 2.467", "Ga 8.962 8.704 5.105", "Ga 2.655 3.453 2.319", "Ga 10.476 2.308 12.842", "Ga 12.673 5.349 7.754", "Ga 0.350 6.230 2.229", "Ga 3.731 8.075 10.823", "Ga 12.879 1.722 1.856", "Ga 6.522 8.473 8.383", "Ga 4.168 10.330 8.701", "Ga 8.463 6.727 2.467", "Ga 9.596 1.833 8.274", "Ga 8.511 11.825 3.298", "Ga 9.707 6.843 7.702", "O 1.024 1.475 0.598", "O 8.824 3.231 9.562", "O 4.175 2.163 7.232", "O 4.290 3.522 11.353", "O 10.202 7.126 1.966", "O 3.038 9.751 10.148", "O 2.998 9.342 7.391", "O 7.337 11.698 1.558", "O 7.585 8.462 1.849", "O 1.104 1.987 5.796", "O 9.820 10.581 2.257", "O 8.923 8.387 6.948", "O 6.386 6.824 7.675", "O 4.812 9.653 1.977", "O 3.081 3.636 0.583", "O 5.670 7.676 4.916", "O 11.289 5.045 4.409", "O 4.409 12.453 2.137", "O 10.378 10.681 10.330", "O 0.859 1.434 11.009", "O 12.168 12.944 5.704", "O 5.362 11.644 9.474", "O 12.205 0.185 2.826", "O 9.076 1.163 12.339", "O 1.094 2.635 3.049", "O 1.772 12.790 3.185", "O 0.798 5.295 3.766", "O 9.573 3.616 0.641", "O 1.787 12.081 0.176", "O 7.861 10.100 4.449", "O 1.038 2.146 8.412", "O 9.591 5.762 11.964", "O 12.172 8.790 0.583", "O 1.064 4.058 11.064", "O 0.567 6.508 8.752", "O 9.613 8.563 12.464", "O 7.853 9.023 9.592", "O 12.385 11.534 0.222", "O 10.721 8.676 4.649", "O 0.359 9.426 8.336", "O 6.631 1.597 2.032", "O 3.216 11.813 7.864", "O 11.421 1.818 8.549", "O 11.890 4.513 9.132", "O 8.891 5.941 9.168", "O 6.051 1.282 9.718", "O 11.732 12.938 10.886", "O 12.240 5.486 1.162", "O 7.133 3.824 12.000", "O 8.825 2.349 4.265", "O 3.408 4.935 3.071", "O 6.346 1.049 12.477", "O 8.185 7.285 4.225", "O 9.712 11.523 12.943", "O 1.614 6.959 1.126", "O 5.994 2.197 4.816", "O 11.657 2.785 2.800", "O 11.229 3.130 11.421", "O 10.503 7.944 9.218", "O 12.784 10.391 3.052", "O 3.096 3.834 5.571", "O 3.234 6.676 6.739", "O 11.347 6.349 6.972", "O 6.711 9.687 12.800", "O 3.635 1.839 2.739", "O 7.099 12.726 4.348", "O 2.893 7.842 4.246", "O 1.926 9.398 13.120", "O 4.577 11.473 12.125", "O 5.847 4.561 6.605", "O 8.489 2.895 6.992", "O 8.818 0.639 9.512", "O 3.659 1.148 12.682", "O 11.263 10.893 7.804", "O 5.689 9.759 7.297", "O 1.192 12.110 10.625", "O 9.287 0.213 2.237", "O 4.929 10.393 4.722", "O 1.457 10.828 5.220", "O 2.970 4.238 8.508", "O 6.334 13.072 6.950", "O 0.540 4.481 6.569", "O 2.224 9.876 2.579", "O 12.828 7.662 3.184", "O 0.495 7.706 5.754", "O 12.888 9.722 11.015", "O 3.383 0.834 9.663", "O 11.426 2.498 5.563", "O 8.727 5.525 6.488", "O 5.244 8.830 9.732", "O 5.048 7.058 1.886", "O 6.177 4.926 3.913", "O 8.331 11.232 7.437", "O 0.469 12.701 8.192", "O 9.406 0.618 6.811", "O 9.879 12.316 4.472", "O 7.628 11.932 10.826", "O 3.895 13.207 4.996", "O 5.892 4.287 9.208", "O 7.671 6.069 0.905", "O 6.858 6.789 11.526", "O 4.322 7.978 12.587", "O 11.642 1.134 0.414", "O 1.939 7.369 10.962", "O 12.304 6.948 11.567", "O 8.826 4.855 3.122", "O 4.102 6.319 10.011", "O 5.876 4.063 1.393"], "greatest_shear_stress_from_being_held_cubic_GPa": 1.2}, "network_in_r²SCAN": {"percent_of_atoms_by_their_number_of_bonds": {"In": {"4": 2, "5": 30, "6": 63, "7": 6}, "Ga": {"4": 50, "5": 39, "6": 11}, "O": {"3": 38, "4": 61, "5": 1}}, "bonds'_quartiles_Å": {"In–O": [2.12, 2.174, 2.239], "Ga–O": [1.854, 1.889, 1.969]}, "percent_of_linked_polyhedra_that_share": {"a corner": 69, "an edge": 31, "a face": 0}, "radius_of_a_cell's_widest_void_to_the_nuclei_Å": 2.5, "Bragg_strength": 0.28, "percent_of_crystal-like_atoms": 19, "mean_Bader_charges_e": {"In": 1.95, "Ga": 1.95, "O": -1.3}}, "edge_states_in_HSE06": {"highest_filled": {"atoms_that_it_is_spread_over": 5, "percent_on": {"In": 5, "Ga": 1, "O": 94}}, "lowest_empty": {"atoms_that_it_is_spread_over": 165, "percent_on": {"In": 39, "Ga": 8, "O": 53}}}, "warnings_on_these_values": ["permittivities: soft_polar_mode"], "values": {"gap, in eV": {"r²SCAN": 1.24, "TASK": 2.17, "HSE06": 2.21, "HISS": 3.14, "DD-PBE0": 2.95, "DD-RSH-CAM": 3.63, "G₀W₀ on r²SCAN": 2.46}, "valence edge against a reference at the O atoms, in eV": {"r²SCAN": -10.35, "TASK": -10.88, "HSE06": -11.06, "HISS": -12.08, "DD-PBE0": -11.5, "DD-RSH-CAM": -12.21}, "conduction edge against a reference at the O atoms, in eV": {"r²SCAN": -9.11, "TASK": -8.71, "HSE06": -8.85, "HISS": -8.94, "DD-PBE0": -8.56, "DD-RSH-CAM": -8.58}, "electron's effective mass, in m₀": {"r²SCAN": 0.207, "TASK": 0.256, "HSE06": 0.228}, "optical permittivity ε∞": {"r²SCAN": 4.31, "DD-PBE0": 3.95}, "ions' part of the static permittivity": {"r²SCAN": 10.9}, "density, in g/cm³": {"r²SCAN": 6.61}, "mean In–O bond, in Å": {"r²SCAN": 2.191}, "mean Ga–O bond, in Å": {"r²SCAN": 1.92}, "mean number of bonds of In": {"r²SCAN": 5.72}, "mean number of bonds of Ga": {"r²SCAN": 4.61}, "mean number of bonds of O": {"r²SCAN": 3.63}}, "ageing_in_r²SCAN": {"trials": 396, "of_which_lowered_the_cell": 0, "lower_forms_taken": 0, "each_cell's_fall_in_energy_eV": [0.0], "like_trials_afterwards_at_random_sites": 24, "falls_of_over_0.04_eV_in_those": []}, "note_on_the_runs": "A run of the ageing, or of its test, holds dozens to hundreds of relaxations, of which only the longest gives the steps and atoms below. A figure in a warning there is one run's.", "run_times": ["anneals by molecular dynamics, and relaxations with a learned potential, and not DFT, 7 runs (180 atoms): 164 to 1,114 s each on one shared H100.", "r²SCAN relaxation of the atoms and the volume, in our DFT code (180 atoms): 48 s on 16 vCPUs (AMD EPYC).", "r²SCAN relaxations that age the cell, in our DFT code, 2 runs (179 to 181 atoms): 183 to 1,211 s each on one H200.", "permittivities by perturbation theory, in r²SCAN and then DD-PBE0, in our DFT code (180 atoms): 205 s on one H200.", "single points in r²SCAN, TASK, HSE06, HISS, DD-PBE0, DD-RSH-CAM, with the search for lower states, in our DFT code (180 atoms): 231 s on one H200.", "G₀W₀ on r²SCAN, in our DFT code (180 atoms): 42 s on one H200.", "effective masses by perturbation theory, in r²SCAN, TASK and HSE06, in our DFT code (180 atoms): 25 s on one H200.", "r²SCAN relaxations that test the cell's ageing, in our DFT code (179 atoms): 83 s on one H200."]}